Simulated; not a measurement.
{"formula": "MnMo2F12", "space_group": "P-1", "property": "magnetic ordering temperature, exchange couplings and magnons", "method": {"name": "r²SCAN+U+rVV10 (U = 1.7 eV on Mn and 2.7 eV on Mo) fit to collinear orders' energies, with a classical Monte Carlo", "program": "The DFT code and UppASD 6.0.2", "known_error": "On oxides and fluorides with a U it was mostly too low, and came within a quarter of the measured ordering temperature for 7 of 9 in our first test but only 1 of 11 in a second, where it gave 0.1 to 2 times the measured one, and it was far too high for a ferromagnetic iodide."}, "notes": ["These values belong to the calculated collinear order, which may well not be the real one, and another order would have others.", "The couplings are from the energies of collinear orders, with the relaxed crystal held. 27 runs were made, in cells of up to 30 atoms. The k-meshes have 24 to 60 points.", "The magnons are from linear spin-wave theory without anisotropy.", "The Curie–Weiss temperature is much rougher than an ordering temperature, and can have the wrong sign where couplings compete.", "A coupling's neighbours are the number of such pairs that an atom of its first site has, on average.", "With a U the couplings and magnons may still be too strong. Classical spins order too low, which can hide that in the temperature.", "The remaining notes are on the crystal's structure and ground state.", "r²SCAN+U+rVV10 can choose the wrong magnetic order, or give one to a crystal that really has none."], "caution": "The crystal's structure or ground state is in some doubt; see the notes after the results.", "structure": {"cell": {"a": 5.006, "b": 5.494, "c": 8.649, "alpha": 73.32, "beta": 88.65, "gamma": 62.78}, "sites": [["Mn", "1a", 0, 0, 0], ["Mo", "2i", 0.2644, 0.5194, 0.7266], ["F", "2i", -0.004, 0.2519, 0.1397], ["F", "2i", 0.0818, 0.2653, 0.7956], ["F", "2i", 0.0311, 0.2779, 0.4456], ["F", "2i", 0.4559, 0.7269, 0.3755], ["F", "2i", 0.4767, 0.7188, 0.7161], ["F", "2i", 0.4706, 0.736, 0.0685]], "relaxed_in": "r²SCAN+U+rVV10 (U = 1.7 eV on Mn and 2.7 eV on Mo)", "starting_structure": "a calculated one from the Open Quantum Materials Database"}, "values": {"neel_temperature_K": 8.0, "mean_field_temperature_K": 15, "curie_weiss_temperature_K": -3.3, "model_keeps_the_order": true, "magnon_bandwidth_meV": 6.1, "fastest_magnon_speed_km_per_s": 0.98, "slowest_magnon_speed_km_per_s": 0.42, "mean_spins_with_what_they_induce_μB": {"Mn": 5.0, "Mo": 1.0}, "chief_couplings": [{"pair": "Mn–Mo", "distance_Å": 3.77, "neighbours": 2, "spins": "parallel", "J_meV": 0.44}, {"pair": "Mn–Mo", "distance_Å": 3.82, "neighbours": 2, "spins": "opposed", "J_meV": -1.66}, {"pair": "Mn–Mo", "distance_Å": 3.86, "neighbours": 2, "spins": "parallel", "J_meV": 0.37}, {"pair": "Mn–Mo", "distance_Å": 5.99, "neighbours": 2, "spins": "opposed", "J_meV": 0.03}, {"pair": "Mo–Mo", "distance_Å": 4.53, "neighbours": 1, "spins": "opposed", "J_meV": -0.67}, {"pair": "Mo–Mo", "distance_Å": 4.89, "neighbours": 1, "spins": "opposed", "J_meV": 0.04}, {"pair": "Mo–Mo", "distance_Å": 5.01, "neighbours": 2, "spins": "parallel", "J_meV": 0.04}, {"pair": "Mo–Mo", "distance_Å": 5.36, "neighbours": 1, "spins": "opposed", "J_meV": 0.02}, {"pair": "Mo–Mo", "distance_Å": 5.49, "neighbours": 2, "spins": "opposed", "J_meV": 0.04}, {"pair": "Mn–Mn", "distance_Å": 5.49, "neighbours": 2, "spins": "opposed", "J_meV": -0.11}]}, "ground_state": {"method": "r²SCAN+U+rVV10", "program": "dft", "energy_above_hull_meV_per_atom": 4, "magnetic_order": "antiferromagnetic", "kind_of_order_is_decided_in_this_method": false}, "notes_on_the_results": {"notes": ["They are fitted to E = −Σ J e·e over pairs of unit vectors, so a positive J favours parallel spins. There are 16 couplings, out to 6.0 Å, which take in those of longer bonds. Of the couplings, 6 are too small to tell from none, and taken as none. The fit misses the energies by 0.02 meV per spin, where those energies span 3.2 meV per spin.", "All of one atom's couplings add up to: Mn +5.10, Mo +3.03 meV. In such a sum each counts as positive where it favours this order. In the model, parallel spins lie 2.6 meV per spin above this order, with the structure held.", "In the model this order is stable against every small turn, so no spiral, canting or other order lies lower.", "With the same couplings, quantum spins that all had one S would have mean-field and Curie–Weiss temperatures (S + 1)/S times as large as these classical ones. But the model's moments differ in size, and if the real spins do too, no such factor holds.", "The remaining notes are on the crystal's structure and ground state.", "The magnetic order is undecided, since the lowest states are too close to rank with confidence.", "The gap in r²SCAN+U+rVV10 may be too narrow, but a U on Mo or W can also open a gap in a crystal that is really a metal."]}, "run_times": {"this_property": ["r²SCAN+U+rVV10 single point, 27 runs (spin-polarised): from 7 s (30 atoms, 30 k-points) to 23 s (30 atoms, 24 k-points) on 16 vCPUs (AMD EPYC), summing to 6.9 min.", "UppASD, classical Heisenberg Monte Carlo temperature scan with the model's ground state and spin waves (6 spins and 32 couplings per cell, supercells of some thousands of spins): 21 s on 16 vCPUs (AMD EPYC).", "Together these used 1.9 vCPU-hours."]}}